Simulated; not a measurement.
{"formula": "Zn7P10", "space_group": "Fdd2", "property": "Bader charges", "method": {"name": "r²SCAN, with Bader's analysis of the density", "program": "our DFT code", "known_error": "In our tests on over 100 crystals, our DFT code's and VASP's mean charges of an element differed by 0.01 e in the median, and by about 0.3 e at most, in perchlorates, where our DFT code's match a calculation with all the electrons."}, "notes": ["Sites are numbered by element in the order of the structure's list, and are given only where an element's atoms differ by 0.05 e or more.", "A Bader charge is not an oxidation state: in a salt it's usually smaller, and in an alloy it also counts how the atoms share the space.", "Our own script averages the atoms' charges, and gives any maximum of the density on a bond between two like atoms of a non-metal or metalloid to those atoms.", "The remaining notes are on the crystal's structure and ground state.", "The gap in r²SCAN is typically 20 to 30% too narrow, by our tests."], "structure": {"cell": {"a": 21.507, "b": 26.074, "c": 4.36}, "sites": [["Zn", "8a", 0, 0, 0], ["Zn", "16b", 0.0002, 0.2019, 0.4709], ["Zn", "16b", 0.1117, 0.2896, 0.6666], ["Zn", "16b", 0.1204, 0.4226, 0.2698], ["P", "16b", 0.036, 0.1376, 0.821], ["P", "16b", 0.0416, 0.0611, 0.6375], ["P", "16b", 0.0439, 0.4402, 0.8615], ["P", "16b", 0.0497, 0.3696, 0.5967], ["P", "16b", 0.0798, 0.2482, 0.2149]], "relaxed_in": "r²SCAN", "starting_structure": "a calculated one from the Materials Cloud three-dimensional crystals database, as copied in the data set Massive Atomic Diversity"}, "values": {"mean_charges_e": {"Zn": 0.66, "P": -0.47}, "charges_of_unlike_sites_e": {"Zn1": 0.68, "Zn2": 0.63, "Zn3": 0.68, "Zn4": 0.68, "P1": -0.32, "P2": -0.34, "P3": -0.32, "P4": -0.4, "P5": -0.94}, "mean_basin_volumes_Å3": {"Zn": 14.1, "P": 20.7}}, "ground_state": {"method": "r²SCAN", "program": "our DFT code", "energy_above_hull_meV_per_atom": 71, "magnetic_order": "none"}, "run_times": {"this_property": ["Our DFT code, r²SCAN single point with Bader charges (34 atoms, 81 k-points): 31 s on 16 vCPUs (AMD EPYC)."]}}